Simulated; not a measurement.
{"formula": "Li3Fe4CrO8", "space_group": "C2/m", "property": "effective masses", "method": {"name": "r²SCAN+U without spin–orbit coupling or phonons, as the bare bands' conductivity masses, averaged over each edge's carriers at 300 K", "program": "The DFT code and BoltzTraP2 26.3.1", "known_error": "We have no test on magnets, whose masses depend strongly on the functional and the U."}, "notes": ["A carrier's mass is the harmonic mean over directions.", "The distance to the next band is the least at one k-point, among the states within 0.1 eV of the edge.", "A density-of-states mass is that of one band with both spins which would hold as many carriers.", "The moments are held in their order, which a real crystal may have lost at 300 K. Another order, even of nearly the same energy, can halve or double a heavy mass.", "Values are capped at 50 mₑ. A heavier mass is only rough, and the interpolation's noise can make it far too light.", "These masses can depend strongly on the U, and with the same U two codes differed by a quarter in one of our tests. Real carriers in such a crystal may hop as small polarons, which are left out.", "Coordinates of k are in the reciprocal axes of the conventional cell.", "The remaining notes are on the crystal's structure and ground state.", "In our tests on oxides, the gap in r²SCAN with a U missed measured ones by 0.5 eV on average, and was about as often too wide as too narrow.", "r²SCAN+U can choose the wrong magnetic order, or give one to a crystal that really has none."], "caution": "Some of these results are doubtful; see the notes after them.", "values": {"electron_mass_mₑ": 2.4, "electron_masses_by_direction_mₑ": {"along b": 0.88, "at 5° from c": 11, "at 5° from the normal to the bc plane": "over 50"}, "electron_density_of_states_mass_mₑ": 3.6, "effective_density_of_conduction_states_at_300_K_per_cm3": 1.7e+20, "conduction_bottom_at": "zone-boundary point k = (1, 0, 0)", "distance_to_the_next_conduction_band_of_its_spin_eV": 0.12, "distance_to_the_conduction_bottom_of_the_other_spin_eV": 2.26, "hole_mass_mₑ": 2.4, "hole_masses_by_direction_mₑ": {"at 3° from a": 1.1, "along b": 3.5, "at 3° from the normal to the ab plane": 14}, "hole_density_of_states_mass_mₑ": 2.0, "effective_density_of_valence_states_at_300_K_per_cm3": 7.1e+19, "valence_top_at": "zone-boundary point k = (1, 0, 0)", "distance_to_the_next_valence_band_of_its_spin_eV": 1.15, "distance_to_the_valence_top_of_the_other_spin_eV": 0.25}, "structure": {"cell": {"a": 10.256, "b": 5.944, "c": 6.027, "beta": 125.34}, "sites": [["Li", "2a", 0, 0, 0], ["Li", "4e", 0.25, 0.25, 0], ["Fe", "2b", 0, 0.5, 0], ["Fe", "2c", 0, 0, 0.5], ["Fe", "4f", 0.25, 0.25, 0.5], ["Cr", "2d", 0, 0.5, 0.5], ["O", "4i", 0.2564, 0, 0.7393], ["O", "4i", 0.2591, 0, 0.2747], ["O", "8j", 0.0053, 0.2573, 0.2701]], "relaxed_in": "r²SCAN+U (U = 2.5 eV on Fe and 1 eV on Cr)", "starting_structure": "a calculated one from the Alexandria database"}, "ground_state": {"method": "r²SCAN+U", "program": "dft", "energy_above_hull_meV_per_atom": 27, "magnetic_order": "ferrimagnetic"}, "notes_on_the_results": {"notes": ["Electrons, whose edge lies at the zone-boundary point k = (1, 0, 0): 0.88 mₑ along b, 11.0 at 5° from c and 71 at 5° from the normal to the bc plane, with a harmonic mean of 2.41. Their density-of-states mass, that of one band with both spins which would hold as many carriers as all their valleys do, is 3.59 mₑ. At the edge's own wavevector, the next band of its spin lies 0.22 eV higher. Among the states within 0.1 eV of the edge, that vertical distance falls to about 0.12 eV. The other spin's edge lies about 2.26 eV higher.", "The gap of these bands, 0.48 eV, is well under HSE06's, 0.80, but HSE06 can overstate the gaps of such compounds, so either may be the nearer.", "The real crystal may be a metal, without these band edges.", "The remaining notes are on the crystal's structure and ground state.", "The lowest calculated mixture of competing phases rests on the fitted energy of Fe, with which that metal's compounds are usually off by 0.1 eV for each of its atoms, and seldom by over 0.3. Alloys and other metal-rich compounds of Fe are left out in r²SCAN+U, and one of them might lower the mixture."]}, "run_times": {"this_property": ["r²SCAN+U single point with band energies, 5 runs (16 atoms, 288 k-points, spin-polarised): from 10 s (bands at 100 k-points) to 70 s (bands at 320 k-points) on 16 vCPUs, summing to 3.2 min.", "BoltzTraP2, band interpolation and Boltzmann transport (16 atoms, 5 bands, 602 irreducible k-points): 10 s on 4 vCPUs (Intel Xeon).", "Together these used 51 vCPU-minutes."]}}